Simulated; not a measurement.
{"formula": "ZnMnSi4O10", "space_group": "P4/ncc", "property": "magnetic ground state among collinear orders", "method": {"name": "r²SCAN+U (U = 1.7 eV on Mn)", "program": "dft", "known_error": "On oxides and halides with a U in our tests, it told rightly whether a magnet has a net moment or is an antiferromagnet in 158 of 184, missed measured ordered moments by 0.3 μB on average, and gave an order to 10 of 11 that really have none. Its competing phases and elements may have used any of our builds. Put on one zero, their energies agreed within 0.13 meV per atom in nine of ten, but about one magnetic run in fifty ended in another state."}, "notes": ["The moments are spins alone, and a site's is that within a sphere whose radius is about 0.4 of its atom's shortest bond.", "In our tests on oxides of divalent Mn or Ni, the gap in r²SCAN with a U was mostly too narrow, by up to 1.8 eV."], "caution": "Some of these results are doubtful; see the notes after them.", "values": {"magnetic_order": "antiferromagnetic", "kind_of_order_is_decided_in_this_method": false, "net_moment_μB_per_formula_unit": 0.0, "site_moments_μB": {"Mn": [4.22, -4.22]}, "list_of_orders": [{"order": "spins opposed in half of the Mn–Mn pairs at 5.41 Å and none at 7.37 Å", "energy_meV_per_magnetic_atom": -0.2}, {"order": "spins opposed in half of the Mn–Mn pairs at 5.41 Å and half at 7.37 Å", "energy_meV_per_magnetic_atom": -0.2}, {"order": "spins opposed in half of the Mn–Mn pairs at 5.41 Å and all at 7.37 Å", "energy_meV_per_magnetic_atom": -0.2}, {"order": "the ground state's order (spins opposed in all of the Mn–Mn pairs at 5.41 Å and none at 7.37 Å)", "energy_meV_per_magnetic_atom": -0.2}, {"order": "parallel spins", "energy_meV_per_magnetic_atom": 0}]}, "structure": {"origin_choice": 2, "cell": {"a": 7.29, "c": 14.748}, "sites": [["Zn", "4b", 0.75, 0.25, 0], ["Mn", "4c", 0.25, 0.25, 0.056], ["Si", "16g", 0.0143, 0.5978, 0.1451], ["O", "8f", 0.5673, 0.4327, 0.25], ["O", "16g", 0.007, 0.1843, 0.8734], ["O", "16g", 0.0273, 0.6659, 0.4256]], "relaxed_in": "r²SCAN+U (U = 1.7 eV on Mn)", "starting_structure": "a calculated one from the Materials Project"}, "ground_state": {"method": "r²SCAN+U", "program": "dft", "energy_above_hull_meV_per_atom": 67}, "notes_on_the_results": {"notes": ["By their coarse meshes of k-points, the list's energies can be several meV off.", "The lowest orders that were compared lie within 1 meV per magnetic atom of each other, so in this method the crystal would order only below about 10 K, if at all, unless other pairs of spins couple more strongly.", "The magnetic order is undecided, since the lowest states are too close to rank with confidence. One of them has a net moment of 2.5 μB per formula unit, and the values are for another. Spins are opposed in all of the Mn–Mn pairs at 5.41 Å and in none at 7.29 Å. The spins form alternating (100) layers, 3.6 Å apart.", "This is the lowest state found from 13 collinear starts. The list's distances and energies, per Mn, are from rougher runs with fewer k-points, on the structure relaxed from parallel spins. With the full k-points, and relaxed only where that promised a gain, this state lies 0.2 meV per Mn below parallel spins. Relaxing this order promised next to no gain, so its structure is the one to which the parallel start relaxed. In the rougher runs, an opposed order at −0.2 meV per Mn has a gap in r²SCAN+U that is 0.07 eV wider than parallel spins'. The list leaves out further states, from −0.2 up."]}}